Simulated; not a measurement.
{"formula": "SbF5", "space_group": "C2/c", "property": "lattice thermal conductivity", "of": {"temperature_K": 300}, "method": {"name": "the phonons' Boltzmann equation with three-phonon, four-phonon and isotope scattering, and wave-like tunnelling between branches, on forces from r²SCAN+rVV10", "program": "The DFT code, phono3py 4.13 and FourPhonon 1.3, with our own scripts for the force constants", "known_error": "In our test of r²SCAN+rVV10 near 300 K on 14 crystals of layers or chains, and none of molecules, it was typically a factor of 1.4 from the measured value, and mostly too high."}, "notes": ["The conductivity is a mean over directions, for the perfect lattice as it is at 0 K, whether or not that survives to this temperature.", "The force constants were fitted to the forces in 118 randomly displaced supercells, with Born charges found by perturbation theory with r²SCAN.", "The strongest bonds set the cubic forces' share, which says little of a loosely held atom.", "The carriers' medians are weighted by the heat that each mode carries, and that of the free path needn't be the product of the other two. These medians follow whichever modes still carry the heat, so more scattering can raise them.", "Branches are counted from the lowest at each wavevector.", "The phonons' mesh has 770 wavevectors, and a listed mode's share of the heat is that of all its equivalent wavevectors together. The modes nearest Γ also stand for the longer waves that the mesh misses, so their shares, and those of the lowest frequencies, depend on the mesh. The four-phonon rates are sampled at random, so the lifetime and share of a mode that is scattered mostly that way can be far off.", "Tunnelling between branches is in the conductivity, and is left out of the shares of the heat and of the medians.", "An element's sites are numbered in the order in which the structure lists them.", "Wavevectors q are in the reciprocal axes of the conventional cell.", "The values leave out spin–orbit coupling.", "The remaining notes are on the crystal's structure and ground state.", "The gap of a halide in r²SCAN+rVV10 is typically 25 to 35% too narrow, by our tests."], "caution": "Some of these results are doubtful; see the notes after them.", "structure": {"cell": {"a": 9.496, "b": 4.891, "c": 7.557, "beta": 113.87}, "sites": [["Sb", "4a", 0, 0, 0], ["F", "4e", 0, 0.1543, 0.25], ["F", "8f", 0.0925, 0.314, 0.959], ["F", "8f", 0.1924, 0.1523, 0.6382]], "relaxed_in": "r²SCAN+rVV10", "starting_structure": "a calculated one from the Alexandria database"}, "values": {"conductivity_W_per_m_K": 1.6, "conductivity_by_axis_W_per_m_K": {"a": null, "b": null, "c": 3.3}, "principal_conductivities_W_per_m_K": [null, null, 3.3], "isotopically_pure_conductivity_W_per_m_K": 1.6, "conductivity_in_100_nm_grains_W_per_m_K": 1.5, "frequency_below_which_heat_is_carried_in_100_nm_grains_cm-1": {"50%": 70, "90%": 284}, "percent_of_heat_by_the_lowest_three_branches_in_100_nm_grains": 47, "lattice_thermal_diffusivity_mm2_per_s": 0.64, "isochoric_heat_capacity_MJ_per_m3_K": 2.48, "heat_carriers": {"median_free_path_nm": 3.4, "median_speed_km_per_s": 2.1, "median_lifetime_ps": 1.8, "percent_of_heat_capacity_that_carries_half_the_heat": 3.7}, "frequency_below_which_heat_is_carried_cm-1": {"50%": 59, "90%": 279}, "percent_of_heat_by_frequency_cm-1": {"0 to 50": 42, "50 to 100": 22, "100 to 150": 8, "150 to 200": 6, "200 to 250": 8, "250 to 300": 7, "300 to 350": 1, "350 to 400": 3, "over 400": 5}, "percent_of_heat_by_branch": {"1": 11, "2": 19, "3": 21, "4": 3, "5": 7, "6": 2, "7 to 36": 37}, "modes_that_carry_the_most_heat": [{"branch": 3, "at": "q = (0, 1/11, 1/7)", "equivalent_wavevectors": 4, "frequency_cm-1": 34, "speed_km_per_s": 4.6, "lifetime_ps": 8.7, "percent_of_heat": 2.9}, {"branch": 3, "at": "q = (1/5, 1/11, −1/7)", "equivalent_wavevectors": 4, "frequency_cm-1": 35, "speed_km_per_s": 4.3, "lifetime_ps": 9.3, "percent_of_heat": 2.8}, {"branch": 3, "at": "q = (1/5, 0, −1/7)", "equivalent_wavevectors": 2, "frequency_cm-1": 34, "speed_km_per_s": 4.6, "lifetime_ps": 11, "percent_of_heat": 2.3}, {"branch": 3, "at": "q = (0, 0, 1/7)", "equivalent_wavevectors": 2, "frequency_cm-1": 33, "speed_km_per_s": 4.8, "lifetime_ps": 10, "percent_of_heat": 2.1}, {"branch": 2, "at": "q = (1/5, 0, 0)", "equivalent_wavevectors": 2, "frequency_cm-1": 14, "speed_km_per_s": 2.0, "lifetime_ps": 25, "percent_of_heat": 1.0}, {"branch": 3, "at": "q = (1/5, 1/11, 1/7)", "equivalent_wavevectors": 4, "frequency_cm-1": 41, "speed_km_per_s": 3.9, "lifetime_ps": 4.6, "percent_of_heat": 0.9}, {"branch": 3, "at": "q = (1/5, 0, 0)", "equivalent_wavevectors": 2, "frequency_cm-1": 20, "speed_km_per_s": 2.6, "lifetime_ps": 13, "percent_of_heat": 0.9}, {"branch": 2, "at": "q = (0, 0, 1/7)", "equivalent_wavevectors": 2, "frequency_cm-1": 14, "speed_km_per_s": 1.9, "lifetime_ps": 24, "percent_of_heat": 0.8}], "heat_capacity_weighted_anharmonic_linewidth_percent_of_frequency": 5.6, "that_linewidth_without_four_phonon_scattering_percent": 3.2, "cubic_forces_at_classical_thermal_displacements_percent_of_harmonic": 16, "four_phonon_percent_of_heat_carrying_phonons_scattering": 28, "tunnelling_percent_of_conductivity": 16}, "ground_state": {"method": "r²SCAN+rVV10", "program": "dft", "energy_above_hull_meV_per_atom": 0, "magnetic_order": "none"}, "notes_on_the_results": {"notes": ["The direction of the lowest principal value lies along b.", "The lowest value by direction isn't settled, since much of it is tunnelling between modes, which this method overestimates across weakly bound layers or chains. So only the highest counts as a value. The middle principal value, 0.75, may be too high, since 22% of it is tunnelling between modes, which this method overestimates across weakly bound chains or molecules.", "The conductivity would be 45% higher without four-phonon scattering, and 1% lower in the relaxation-time approximation.", "Our own correction for the longest sound waves, which phono3py's mesh samples poorly, gives 7% of the conductivity.", "The grains' walls are taken to scatter every phonon. The conductivity in grains includes 0.26 W/(m K) of tunnelling, which was calculated again with the walls' scattering added to the modes' widths.", "Tunnelling isn't calculated again for the mean values without four-phonon scattering and with one isotope of each element, but is held at 0.26 W/(m K).", "By the fitted force constants, the lowest optical mode at Γ is 69 cm⁻¹, moving the atoms mostly along a, with 57% of its kinetic energy on Sb and 43% on F (24% on F2 and 19% on F3); and the lowest mode of the waves that double the cell, at q = (0, 0, 1/2), is 38 cm⁻¹, moving the atoms mostly along b, with 53% of its kinetic energy on Sb and 47% on F (20% on F2 and 19% on F3). Under 40 cm⁻¹ the fit can be off by tens of cm⁻¹, and can hide a weak instability. A mode can be low because its atoms are heavy, so these shares needn't show which atom is held most loosely.", "At 300 K its phonons are strongly damped. Heat then also shifts their frequencies, which is left out, and can change the value by a third or more.", "A separate calculation of its harmonic spectrum, by frozen waves, found no imaginary mode at its own wavevectors.", "The remaining notes are on the crystal's structure and ground state.", "The crystal's relaxation moved far from the starting structure."]}, "run_times": {"this_property": ["Drawing of randomly displaced supercells: 1 s on 4 vCPUs (Intel Xeon).", "r²SCAN+rVV10 single point, 20 runs (36 atoms): from 12 s (6 k-points) to 21 s (2×2×2 k-mesh) on 4 vCPUs (AMD EPYC), summing to 5.5 min.", "r²SCAN+rVV10 single point, 102 runs: from 7 s (36 atoms, 12 k-points) to 14 s (60 atoms, 2×2×2 k-mesh) on 16 vCPUs (AMD EPYC), summing to 17 min.", "r²SCAN DFPT permittivity and Born charges with their ground state (12 atoms, 60 k-points, further k-points of its own for the field's response): 13 s on 16 vCPUs (AMD EPYC).", "phono3py and FourPhonon, phonon Boltzmann transport with three-phonon scattering and randomly sampled four-phonon processes, after a fit of force constants to given forces (12 atoms, 770 three-phonon q-points): 6.8 min on 16 vCPUs (AMD EPYC).", "Together these used 6.7 vCPU-hours."]}}